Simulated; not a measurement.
{"formula": "Ge3O4", "space_group": "P4_2/mbc", "property": "lattice thermal conductivity", "of": {"temperature_K": 600}, "method": {"name": "the phonons' Boltzmann equation with three-phonon, four-phonon and isotope scattering, and wave-like tunnelling between branches, on forces from r²SCAN", "program": "The DFT code, phono3py 4.13 and FourPhonon 1.3, with our own scripts for the force constants", "known_error": "In our test of r²SCAN near 300 K on 7 crystals with such strongly damped phonons, it was typically a factor of 1.4 from the measured value, and mostly too low."}, "notes": ["The conductivity is a mean over directions, for the perfect lattice as it is at 0 K, whether or not that survives to this temperature.", "The force constants were fitted to the forces in 50 randomly displaced supercells, with Born charges found by perturbation theory with r²SCAN.", "The strongest bonds set the cubic forces' share, which says little of a loosely held atom.", "The carriers' medians are weighted by the heat that each mode carries, and that of the free path needn't be the product of the other two. These medians follow whichever modes still carry the heat, so more scattering can raise them.", "Branches are counted from the lowest at each wavevector.", "The phonons' mesh has 225 wavevectors, and a listed mode's share of the heat is that of all its equivalent wavevectors together. The modes nearest Γ also stand for the longer waves that the mesh misses, so their shares, and those of the lowest frequencies, depend on the mesh.", "Tunnelling between branches is in the conductivity, and is left out of the shares of the heat and of the medians.", "An element's sites are numbered in the order in which the structure lists them.", "Wavevectors q are in the reciprocal axes of the conventional cell.", "The remaining notes are on the crystal's structure and ground state.", "The gap in r²SCAN is typically 20 to 30% too narrow, by our tests."], "caution": "Some of these results are doubtful; see the notes after them.", "structure": {"cell": {"a": 8.042, "c": 5.641}, "sites": [["Ge", "4d", 0, 0.5, 0.25], ["Ge", "8h", 0.148, 0.1674, 0], ["O", "8g", 0.3317, 0.8317, 0.25], ["O", "8h", 0.1023, 0.6203, 0]], "relaxed_in": "r²SCAN", "starting_structure": "a guess, made by putting other elements into another crystal's structure, and relaxing or resizing it with learned potentials"}, "values": {"conductivity_W_per_m_K": 4.7, "conductivity_by_axis_W_per_m_K": {"a": 3.5, "b": 3.5, "c": 6.9}, "isotopically_pure_conductivity_W_per_m_K": 4.7, "conductivity_in_100_nm_grains_W_per_m_K": 3.4, "conductivity_by_axis_within_one_100_nm_grain_W_per_m_K": {"a": 2.6, "b": 2.6, "c": 5.0}, "frequency_below_which_heat_is_carried_in_100_nm_grains_cm-1": {"50%": 61, "90%": 296}, "percent_of_heat_by_the_lowest_three_branches_in_100_nm_grains": 63, "lattice_thermal_diffusivity_mm2_per_s": 1.6, "isochoric_heat_capacity_MJ_per_m3_K": 2.96, "heat_carriers": {"median_free_path_nm": 33, "median_speed_km_per_s": 2.9, "median_lifetime_ps": 12, "percent_of_heat_capacity_that_carries_half_the_heat": 0.66}, "frequency_below_which_heat_is_carried_cm-1": {"50%": 52, "90%": 211}, "percent_of_heat_by_frequency_cm-1": {"0 to 50": 47, "50 to 100": 36, "100 to 150": 4, "150 to 200": 3, "200 to 250": 2, "250 to 300": 2, "300 to 350": 2, "350 to 400": 2, "over 400": 3}, "percent_of_heat_by_branch": {"1": 29, "2": 22, "3": 22, "4": 4, "5": 2, "6": 1, "7 to 84": 19}, "modes_that_carry_the_most_heat": [{"branch": 3, "at": "q = (1/5, 0, 1/9)", "equivalent_wavevectors": 8, "frequency_cm-1": 54, "speed_km_per_s": 5.1, "lifetime_ps": 15, "percent_of_heat": 6.3}, {"branch": 3, "at": "q = (0, 0, 1/9)", "equivalent_wavevectors": 2, "frequency_cm-1": 44, "speed_km_per_s": 6.3, "lifetime_ps": 39, "percent_of_heat": 5.6}, {"branch": 3, "at": "q = (1/5, 0, 0)", "equivalent_wavevectors": 4, "frequency_cm-1": 36, "speed_km_per_s": 4.2, "lifetime_ps": 22, "percent_of_heat": 3.9}, {"branch": 1, "at": "q = (1/5, 0, 1/9)", "equivalent_wavevectors": 8, "frequency_cm-1": 33, "speed_km_per_s": 3.0, "lifetime_ps": 26, "percent_of_heat": 3.6}, {"branch": 1, "at": "q = (2/5, 1/5, 1/9)", "equivalent_wavevectors": 16, "frequency_cm-1": 41, "speed_km_per_s": 3.4, "lifetime_ps": 12, "percent_of_heat": 3.3}, {"branch": 1, "at": "q = (1/5, 0, 0)", "equivalent_wavevectors": 4, "frequency_cm-1": 23, "speed_km_per_s": 2.7, "lifetime_ps": 44, "percent_of_heat": 3.2}, {"branch": 2, "at": "q = (1/5, 0, 1/9)", "equivalent_wavevectors": 8, "frequency_cm-1": 34, "speed_km_per_s": 3.1, "lifetime_ps": 19, "percent_of_heat": 2.9}, {"branch": 1, "at": "q = (1/5, 1/5, 1/9)", "equivalent_wavevectors": 8, "frequency_cm-1": 23, "speed_km_per_s": 2.5, "lifetime_ps": 31, "percent_of_heat": 2.9}], "heat_capacity_weighted_anharmonic_linewidth_percent_of_frequency": 4.3, "cubic_forces_at_classical_thermal_displacements_percent_of_harmonic": 19, "four_phonon_percent_of_heat_carrying_phonons_scattering": 8, "tunnelling_percent_of_conductivity": 13}, "ground_state": {"method": "r²SCAN", "program": "dft", "energy_above_hull_meV_per_atom": 100, "magnetic_order": "none"}, "notes_on_the_results": {"notes": ["The conductivity would be 8% higher without four-phonon scattering, and unchanged in the relaxation-time approximation.", "Our own correction for the longest sound waves, which phono3py's mesh samples poorly, gives 13% of the conductivity.", "The grains' walls are taken to scatter every phonon. The conductivity in grains includes 0.62 W/(m K) of tunnelling, which was calculated again with the walls' scattering added to the modes' widths. The values by axis within one grain include tunnelling.", "Tunnelling isn't calculated again for the mean values without four-phonon scattering and with one isotope of each element, but is held at 0.63 W/(m K).", "By the fitted force constants, the lowest optical mode at Γ is 78 cm⁻¹, moving the atoms mostly along c, with 88% of its kinetic energy on Ge (82% on Ge2) and 12% on O (11% on O1); and the lowest mode of the waves that double the cell, at M, is 34 cm⁻¹, moving the atoms mostly perpendicular to c, with 78% of its kinetic energy on Ge (46% on Ge2 and 33% on Ge1) and 22% on O (12% on O2). Under 40 cm⁻¹ the fit can be off by tens of cm⁻¹, and can hide a weak instability. A mode can be low because its atoms are heavy, so these shares needn't show which atom is held most loosely.", "At 600 K its phonons are strongly damped. Heat then also shifts their frequencies, which is left out, and can change the value by a third or more.", "A separate calculation of its harmonic spectrum, by frozen waves, found no imaginary mode at its own wavevectors.", "The remaining notes are on the crystal's structure and ground state.", "The crystal's relaxation began in space group Pbam with 28 atoms in the primitive cell, and ended within 0.03 Å of the higher symmetry of space group P4_2/mbc.", "Learned potentials relaxed some other structures of this formula and put them higher, and DFT didn't calculate them, so one may still be lower."]}, "run_times": {"this_property": ["Drawing of randomly displaced supercells: 2 s on 4 vCPUs (AMD EPYC).", "r²SCAN single point, 54 runs: from 9 s (84 atoms, 4 k-points) to 54 s (140 atoms, 2×2×2 k-mesh) on 16 vCPUs (AMD EPYC), summing to 18 min.", "r²SCAN DFPT permittivity and Born charges with their ground state (28 atoms, 48 k-points, further k-points of its own for the field's response): 26 s on 16 vCPUs (AMD EPYC).", "phono3py and FourPhonon, phonon Boltzmann transport with three-phonon scattering and randomly sampled four-phonon processes, after a fit of force constants to given forces (28 atoms, 225 three-phonon q-points): 5.0 min on 16 vCPUs (AMD EPYC).", "Together these used 6.3 vCPU-hours."]}}